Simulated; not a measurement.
{"formula": "PaUO5", "space_group": "C2/c", "property": "electric field gradients and quadrupole couplings", "method": {"name": "r²SCAN", "program": "dft", "known_error": "In our tests on 74 crystals, none a known magnet or with a U, 83 quadrupole couplings lay typically 10% from the measured ones, but small ones can be far off, and in four salts with nearly degenerate d orbitals Fe's Mössbauer splittings were mostly 1.6 to 3 times too large."}, "notes": ["The gradients are for atoms at rest. Vzz is the tensor's principal value of largest size. A coupling is the size of eQVzz/h, for the isotope's tabulated quadrupole moment Q (Stone, IAEA, INDC(NDS)-0833, 2021). A site's number counts its element's sites in the structure's order.", "Spin–orbit coupling is left out, which can move the gradients at and beside Pa and U. In our tests it moved some heavy elements' by next to nothing, and Bi's in Bi₂Se₃ by over half.", "The gradients are those of the magnetic state, whose order, uneven filling of the orbitals or slight distortion can give a site a gradient or an asymmetry that the structure's symmetry forbids. Where it makes a site's atoms differ, the largest is given. An NQR line leaves out the hyperfine field of that order, which would split it.", "The remaining notes are on the crystal's structure and ground state.", "Few compounds of Pa have been made, so a missing competing phase is likelier than usual.", "A partly filled 5f shell has several states in r²SCAN, and a calculation can end in one that is up to 0.1 eV per atom above the lowest, with another gap and another ranking of the magnetic orders.", "The ground state's moments on uranium are the spins alone, without the orbital moments that spin–orbit coupling brings. The real moments on uranium, and their order, may be quite different, or they may vanish.", "r²SCAN puts the filled 5f levels of uranium too high and the empty ones too low, so the real gap may be much wider than r²SCAN's, as it was by 1.5 to 2 eV in our tests of three dioxides.", "With spin–orbit coupling a gap in r²SCAN is usually too narrow, so it needn't be nearer the real one than the gap without.", "r²SCAN can choose the wrong magnetic order, or give one to a crystal that really has none."], "caution": "Some of these results are doubtful; see the notes after them.", "structure": {"cell": {"a": 9.25, "b": 6.777, "c": 7.999, "beta": 115.33}, "sites": [["Pa", "4e", 0, 0.465, 0.25], ["U", "4a", 0, 0, 0], ["O", "4e", 0, 0.1133, 0.25], ["O", "8f", 0.0085, 0.3054, 0.9615], ["O", "8f", 0.2399, 0.4738, 0.3653]], "relaxed_in": "r²SCAN", "starting_structure": "a calculated one from the Alexandria database"}, "values": {"sites": {"Pa": {"Vzz_1e21_V_per_m2": null}, "U": {"Vzz_1e21_V_per_m2": null}, "O1": {"Vzz_1e21_V_per_m2": -1.78, "asymmetry": 0.42, "Vzz_axis": "at 90° to its shortest bond (to U)", "isotope": "17O", "quadrupole_coupling_size_MHz": 1.1, "highest_NQR_line_MHz": 0.319}, "O2": {"Vzz_1e21_V_per_m2": -2.8, "asymmetry": 0.54, "Vzz_axis": "at 87° to its shortest bond (to U)", "isotope": "17O", "quadrupole_coupling_size_MHz": 1.73, "highest_NQR_line_MHz": 0.495}, "O3": {"Vzz_1e21_V_per_m2": 1.85, "asymmetry": 0.31, "Vzz_axis": "along its bonds to Pa and U", "isotope": "17O", "quadrupole_coupling_size_MHz": 1.14, "highest_NQR_line_MHz": 0.337}}}, "ground_state": {"method": "r²SCAN", "program": "dft", "energy_above_hull_meV_per_atom": 11, "magnetic_order": "antiferromagnetic"}, "notes_on_the_results": {"notes": ["In 10²¹ V/m², Vzz comes out as −24.3 (asymmetry 0.49) at Pa and −47.8 (asymmetry 0.91) at U. That isn't given as a value, since the f shell may be partly filled, and this calculation can't be relied on for which of its orbitals are filled.", "By Löwdin's projections, O1's p orbital along the axis of Vzz holds 1.64 electrons, and the two across it 1.56 each on average; O2's p orbital along the axis of Vzz holds 1.66 electrons, and the two across it 1.55 each on average; O3's p orbital along the axis of Vzz holds 1.49 electrons, and the two across it 1.61 each on average. These counts move charge from anions to cations, so they compare only between sites with like neighbours, and to about 0.03 electron. In our tests an imbalance of under 0.2 electron followed the gradient poorly.", "Where the asymmetry is near 1, Vzz's sign and axis say little."]}, "run_times": {"this_property": ["r²SCAN single point with electric field gradients (28 atoms, 96 k-points, spin-polarised): 2.7 min on 16 vCPUs (Intel Xeon).", "r²SCAN single point (28 atoms, 96 k-points, spin-polarised): 4.3 min on 16 vCPUs (Intel Xeon).", "Together these used 1.9 vCPU-hours."]}}